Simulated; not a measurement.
{"formula": "Y8Bi3Te4Se", "space_group": "R-3m", "property": "orbital make-up of the electronic states", "method": {"name": "r²SCAN+rVV10, with Löwdin's projections of the states", "program": "our DFT code", "known_error": "In our tests on 61 crystals, our DFT code and VASP agreed within 0.05 eV on a centre and 1 point on a share nine times in ten, but another choice of orbitals often changes a share by 10 to 60% of itself, and typically moves a centre by 0.1 eV, or by 0.3 for an early metal's d and 0.7 for a metal's p."}, "notes": ["Our DFT code projects the states on free atoms' orbitals, made orthogonal by Löwdin's method, and our own script averages over energy, so counts and shares are approximate.", "A shell's centre is the mean energy of the middle 80% of its filled states, over all its element's atoms, and its marks are the means around their 10% and 90% points. Its count includes its share of the bonds, so a formally empty shell has one too.", "Energies are from the Fermi level, and states are counted down to −17 eV. A shell may have gaps between its marks, so its centre is a mean and needn't be a level. Weight in a distant band can pull a mark far out, and the centre too.", "Densities of states are of both spins, and are converged to about 5%, except beside narrow peaks and in dips. Those at the Fermi level are averaged over about 0.1 eV, so beside a steep edge they take in its tail.", "The rest of the states lies in shells that aren't named, such as most elements' outer s, or in no orbital, as between the atoms. Most metals' empty p shells aren't projected on, so their neighbours' counts and shares take in part of that weight.", "The d shell of Y is wide enough to take in part of the neighbours' states, so its weight in the filled states and at the Fermi level can be too high.", "These states are calculated without spin–orbit coupling, which would split Bi 6p, Se 4p and Te 5p."], "values": {"filled_shells": {"Y 4d": {"electrons_per_atom": 2.1, "centre_eV": null, "lower_mark_eV": null, "upper_mark_eV": -0.3}, "Bi 6s": {"electrons_per_atom": 1.6, "centre_eV": -11.56, "lower_mark_eV": -11.8, "upper_mark_eV": -11.2}, "Bi 6p": {"electrons_per_atom": 3.9, "centre_eV": -2.96, "lower_mark_eV": -4.6, "upper_mark_eV": -2.0}, "Te 5s": {"electrons_per_atom": 1.6, "centre_eV": -12.8, "lower_mark_eV": -13.2, "upper_mark_eV": -12.1}, "Te 5p": {"electrons_per_atom": 4.5, "centre_eV": -4.48, "lower_mark_eV": -5.6, "upper_mark_eV": -3.1}, "Se 4p": {"electrons_per_atom": 4.6, "centre_eV": -5.16, "lower_mark_eV": -5.9, "upper_mark_eV": -4.1}}, "states_at_the_fermi_level_per_eV_per_atom": 0.36, "mean_states_per_eV_per_atom_in_ranges_from_the_fermi_level": {"−1.5 to 0 eV": 0.21, "−0.3 to 0 eV": 0.42, "0 to 0.3 eV": 0.42, "0 to 1.5 eV": 0.71}, "shares_at_the_fermi_level_percent": {"Y 4d": 83, "Bi 6p": 5, "Te 5p": 4, "Se 4p": 1, "the rest": 7}, "states_at_the_fermi_level_per_eV_per_atom_of_its_element": {"Y 4d": 0.59, "Bi 6s": 0.004, "Bi 6p": 0.086, "Te 5s": 0.005, "Te 5p": 0.062, "Se 4p": 0.03}}, "structure": {"cell": {"a": 8.708, "c": 21.296}, "sites": [["Y", "6c", 0, 0, 0.2498], ["Y", "18h", 0.1584, 0.8416, 0.5796], ["Bi", "9d", 0.5, 0, 0.5], ["Te", "3a", 0, 0, 0], ["Te", "9e", 0.5, 0, 0], ["Se", "3b", 0, 0, 0.5]], "relaxed_in": "r²SCAN+rVV10", "starting_structure": "a calculated one from the Alexandria database"}, "ground_state": {"method": "r²SCAN+rVV10", "program": "our DFT code", "energy_above_hull_meV_per_atom": 32, "magnetic_order": "none"}, "notes_on_the_results": {"notes": ["Part of Y 4d lies far down, among the s bands, which pull its lower mark down to −9.0 eV, and can pull its centre too, which comes out at −3.22 eV, so neither is given as a value.", "Within 1.5 eV of the Fermi level the density of states, per eV and atom and averaged over about 0.1 eV, is highest (1.24) at the upper end of that range. Within 1.5 eV of the Fermi level it is lowest (0.037) at −1.35 eV."]}, "run_times": {"this_property": ["Our DFT code, r²SCAN+rVV10 single point with density of states (16 atoms, 5×5×5 k-mesh, 10×10×10 k-mesh for the density of states): 68 s on 16 vCPUs (AMD EPYC)."]}}